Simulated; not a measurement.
{"formula": "Sr2YSbO6", "space_group": "P2_1/c", "property": "refractive index and optical absorption", "method": {"name": "r²SCAN by independent particles, moved to HSE06's gap, without excitons, local fields, phonons or spin–orbit coupling", "program": "dft", "known_error": "In our tests on 54 crystals with direct gaps over 1.2 eV, it missed the refractive index measured below the gap by 3% on average, while Abbe numbers were about a quarter too high, and absorption near the edge was often only half the measured."}, "notes": ["If p, d or f levels of Sb form a band edge, spin–orbit coupling mixes them, which can brighten a weak or forbidden transition, though not one that parity forbids.", "The remaining notes are on the crystal's structure and ground state.", "The gap in r²SCAN is typically 20 to 30% too narrow, by our tests."], "caution": "The crystal's structure or ground state is in some doubt; see the notes after the results.", "structure": {"cell": {"a": 5.814, "b": 5.865, "c": 10.07, "beta": 125.03}, "sites": [["Sr", "4e", 0.2581, 0.0331, 0.7504], ["Y", "2a", 0, 0, 0], ["Sb", "2d", 0.5, 0, 0.5], ["O", "4e", 0.1894, 0.0203, 0.2651], ["O", "4e", 0.2676, 0.7001, 0.0389], ["O", "4e", 0.3444, 0.2275, 0.0414]], "relaxed_in": "r²SCAN", "starting_structure": "a calculated one from the Materials Project"}, "values": {"refractive_index_at_long_wavelengths": 1.87, "electronic_permittivity": 3.49, "refractive_index_at_589_nm": 1.89, "refractive_index_at_589_nm_by_polarisation": {"nearly perpendicular to the ab plane": 1.89, "along b": 1.89, "at 4° from a": 1.9}, "birefringence_at_long_wavelengths": 0.01, "birefringence_at_589_nm": 0.01, "abbe_number": 48, "onset_of_direct_absorption_at_1_per_μm_eV": 6.18, "onset_above_band_gap_eV": 0.4, "onset_of_direct_absorption_at_10_per_μm_eV": 6.55, "direct_absorption_at_589_nm_per_μm": 0, "efficiency_of_an_ideal_solar_cell_0.5_μm_thick_by_direct_absorption_percent": 0.0}, "ground_state": {"method": "r²SCAN", "program": "dft", "energy_above_hull_meV_per_atom": 0, "magnetic_order": "none"}, "notes_on_the_results": {"notes": ["Every transition is moved up by 1.01 eV, which makes the least direct gap 5.85 eV, as in HSE06. The band gap in HSE06 is 5.78 eV, and without phonons nothing is absorbed between the two.", "The transition across r²SCAN's least direct gap, at Γ, is forbidden or nearly so: its Kane energy 2|p|²/m is under 0.01 eV. The first transition at that point whose mean Kane energy is 1 eV or more lies 0.35 eV higher.", "Direct absorption that is under 1 per μm, but can still matter in a thick piece, begins at the least direct gap of 5.85 eV.", "The polarisations' onsets lie close together: their spread, from where one reaches 1 per μm to where all do, is 0.05 eV.", "Up to 13 eV, the mean ε₂, smoothed, has a peak of 5.7 at 9.9 eV.", "The onsets share the error of HSE06's gap. In our tests on crystals other than halides to which it gave 4 to 6 eV, HSE06 missed 14 measured band gaps by 0.4 eV on average, nearly always too narrow, and 28 edges of absorption by as much, either way.", "The remaining notes are on the crystal's structure and ground state.", "Learned potentials relaxed some other structures of this formula and put them higher, and DFT didn't calculate them, so one may still be lower."]}, "run_times": {"this_property": ["HSE06 single point with band energies (20 atoms, 24 k-points, bands at 4 k-points): 61 s on 16 vCPUs (AMD EPYC).", "r²SCAN single point with independent-particle optics, 2 runs (20 atoms, 75 k-points): 26 s (1 k-point for the optics, 69 empty bands) and 7.9 min (91 empty bands) on 4 vCPUs (AMD EPYC).", "Together these used 50 vCPU-minutes."]}}